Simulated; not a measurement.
{"material": "amorphous SiO₂/largely crystalline HfO₂ with an oxide layer of W, at 3.6×10¹⁴ cations/cm²", "family": "thinner and thicker dipole layers between amorphous silica and largely crystalline hafnia", "design": {"dopant": "W", "codopant": null, "share": 50, "cations": 4}, "added_cations_1e14_per_cm2": {"W": 3.63}, "method": "Learned potentials made this structure. NEP89 quenched the two films, and PET-MAD relaxed them, and then, with every mass set to 25 u, melted the middle of the stack at 5000 K, held it at 3200 K for 4.5 ps, cooled it to 1400 K in 9 ps and then to 100 K, and relaxed it. r²SCAN at 500 eV (PAW, Γ point, dipole correction) then relaxed it for up to 12 steps, towards 0.12 eV/Å. Atoms tagged 0 stayed where the potentials put them, and those tagged 2 moved as one body. The undoped stacks' and crystalline oxides' values were calculated beforehand in the DFT code, with the same PAW files. A threshold shift is the vacuum step of a blank, which is the same stack with a layer of HfO₂, less this stack's. The blank's layer has as many cations as this one. What HSE06 adds to the blank is taken from a blank with eight. No cell was tested for whether bonds still join the silica to the hafnia.", "check_against_measurements": "At this dose the method failed its check. With La, Al and Y, mean shifts from the blank were 0.165 V off, where predicting no shift gives 0.166, though the three came out in the measured order. From the stack with no layer, which wasn't the check's zero, they were 0.05 V off. The measured values were interpolated or scaled from other doses, and the other elements and quantities are unchecked at this one. No measured shift was compared for W.", "limits": "There is no silicon channel, gate metal or fixed charge, and the layer was put at the interface by hand. The potentials have no explicit long-range electrostatics. PET-MAD's energies favour large dipoles more than r²SCAN's do, so it probably exaggerates differences between layers. The slab's free faces can set its gap. The melt's height is fixed by an assumed volume for each oxide, which the added thickness mostly repeats.", "note": "This is one small glass. Its step scatters from glass to glass by 0.6 to 1.2 V, depending on the layer, so only the mean of many is a prediction. A state's shares are as the DFT code divides it among the atoms, and another division would give other shares.", "zero_of_the_shifts": "The blank only adds HfO₂ to HfO₂, which should shift nothing, yet its vacuum step lies 0.21 ± 0.05 V from that of the stack with no layer, for an unknown cause. So the zero of these shifts is unsure by about that much, and those from the blank were mostly more negative than the measured ones. This layer's mean shift is negative from the blank and positive from the stack with no layer, so the calculation doesn't show which way it moves a threshold.", "threshold_shift_of_all_cells_V": {"mean": -0.189, "standard_error": 0.075, "cells": 126, "mean_from_the_stack_with_no_layer": 0.023}, "r2SCAN": {"vacuum_step_hafnia_less_silica_eV": -0.366, "slab_gap_eV": 3.032, "highest_filled_state_shares": {"Si": 0.0, "O": 0.93, "Hf": 0.06, "W": 0.0}, "lowest_empty_state_shares": {"Si": 0.01, "O": 0.4, "Hf": 0.08, "W": 0.52}, "threshold_shift_V": -1.497, "largest_force_left_eV_per_angstrom": 0.057, "dopants": {"W": {"effective_coordination_number": 3.95, "oxygen_bond_angstrom": 1.801, "share_of_its_oxygens_on_Si": 0.12, "share_of_its_oxygens_on_Hf": 0.5}}, "Si_O_Si_bridges": 47, "oxygens_on_one_Si": 2, "O_O_bonds": 0}, "structure_from_the_learned_potentials": {"cell_angstrom": [10.5, 10.5, 29.0], "elements": "Si O Si O O O O O O Si O O O O Si Si O Si O Si O O O O Si O Si Si O O Si O O Si Si Si O O O Si O Si O O O Si Si Si Si O O O O O O O O O O O Si Si O O Si O O Si O O O O Hf O O O O O O O O O O O Hf Hf Hf O Hf O O O O O Hf Hf O O Hf O Hf O O O Hf O O O O Hf Hf O O Hf O O O O Hf Hf O O Hf Hf O O Hf O O Hf O O O Hf Hf O O O Hf O Hf O Hf O O O O W O O O O O W O O O W W O", "tags": "1110101011001010111000011000011000001001101011011110011011100010000111001111212221121112122211122121222212112221222121112112111221111221122122221111111111111111", "positions_angstrom": [[5.054, 9.627, 11.724], [10.43, 0.783, 10.381], [2.346, 8.684, 11.65], [9.895, 1.526, 6.363], [5.724, 3.15, 12.531], [2.95, 8.216, 5.641], [3.756, 8.929, 12.455], [3.954, 6.67, 9.066], [7.98, 2.708, 13.24], [0.052, 0.303, 11.932], [7.539, 0.433, 5.594], [5.524, 9.154, 5.566], [1.581, 7.261, 11.86], [8.316, 4.594, 8.006], [7.894, 9.386, 11.674], [4.426, 3.384, 8.889], [3.184, 2.421, 12.721], [7.232, 4.517, 9.205], [1.733, 2.57, 10.627], [0.412, 2.685, 6.906], [1.203, 8.597, 7.552], [1.874, 0.763, 8.53], [1.94, 2.366, 6.49], [7.383, 5.963, 9.944], [8.214, 6.243, 11.319], [10.326, 4.081, 6.341], [7.068, 9.426, 6.036], [8.041, 10.284, 8.636], [0.317, 2.795, 8.535], [5.238, 8.802, 10.317], [1.654, 2.651, 12.229], [9.375, 7.399, 7.586], [2.1, 6.208, 7.135], [9.219, 7.242, 5.969], [4.06, 9.236, 6.295], [2.875, 1.327, 7.34], [0.532, 1.611, 12.784], [3.12, 4.274, 8.56], [8.546, 5.795, 5.644], [7.236, 3.628, 12.078], [6.491, 9.598, 12.477], [1.636, 7.568, 6.362], [8.1, 7.795, 11.677], [5.764, 4.244, 8.535], [7.475, 3.427, 10.464], [4.532, 2.281, 11.832], [8.265, 1.59, 6.471], [4.077, 8.285, 9.3], [0.57, 6.743, 10.678], [4.422, 3.02, 10.429], [7.729, 10.051, 10.193], [0.289, 7.352, 5.436], [3.415, 0.221, 6.296], [9.805, 5.9, 11.206], [2.717, 8.79, 10.061], [9.588, 9.929, 8.3], [7.605, 5.176, 12.392], [4.765, 0.713, 11.547], [9.149, 10.144, 12.382], [7.849, 1.303, 8.05], [10.303, 8.498, 8.35], [2.657, 5.803, 8.61], [1.43, 5.867, 9.651], [7.112, 9.356, 7.668], [8.732, 4.411, 6.462], [4.313, 8.902, 7.847], [8.168, 8.371, 5.435], [0.949, 1.691, 9.509], [1.302, 9.808, 12.103], [10.472, 8.051, 9.897], [4.19, 2.051, 7.986], [7.878, 3.098, 5.97], [4.119, 4.728, 18.312], [0.477, 8.506, 16.512], [0.802, 5.942, 19.936], [0.76, 8.382, 19.653], [0.771, 4.257, 23.564], [4.227, 3.278, 19.815], [4.273, 4.257, 23.564], [0.772, 9.506, 23.565], [9.524, 1.848, 21.555], [4.273, 0.682, 19.912], [1.62, 5.991, 15.127], [7.772, 9.505, 23.564], [3.817, 2.505, 16.389], [2.248, 7.5, 16.368], [4.437, 9.945, 18.396], [4.274, 9.506, 23.565], [2.496, 7.381, 19.544], [6.023, 9.823, 21.745], [6.021, 1.85, 21.555], [9.524, 9.823, 21.744], [6.31, 8.822, 18.282], [2.596, 8.935, 17.878], [9.658, 6.987, 19.408], [2.522, 8.355, 23.136], [4.269, 7.066, 23.502], [7.848, 1.743, 16.053], [9.524, 3.106, 23.137], [2.59, 6.265, 17.836], [4.273, 5.691, 22.034], [7.775, 4.256, 23.565], [7.775, 7.064, 23.505], [4.274, 1.816, 23.512], [7.786, 10.291, 17.874], [2.522, 4.575, 21.746], [4.223, 5.958, 19.944], [3.187, 0.988, 17.531], [9.524, 4.57, 21.742], [6.023, 3.106, 23.138], [9.524, 8.355, 23.136], [7.754, 3.21, 19.279], [0.773, 7.064, 23.509], [4.274, 0.444, 22.039], [2.517, 7.101, 21.551], [4.219, 7.556, 15.802], [0.774, 1.815, 23.511], [2.634, 3.464, 17.763], [5.968, 7.171, 19.389], [0.459, 9.761, 18.255], [2.525, 1.853, 21.557], [7.776, 6.322, 19.87], [9.42, 2.178, 19.484], [2.523, 3.108, 23.14], [5.302, 3.162, 17.603], [1.08, 0.532, 19.757], [2.433, 2.162, 19.399], [6.024, 4.573, 21.747], [6.024, 7.099, 21.553], [6.017, 2.209, 19.371], [9.102, 8.881, 18.672], [0.662, 3.072, 19.512], [9.626, 0.836, 17.939], [7.774, 0.441, 22.038], [0.772, 5.693, 22.035], [5.351, 6.085, 13.861], [5.976, 0.755, 17.866], [7.773, 1.814, 23.507], [0.774, 0.443, 22.038], [7.739, 0.674, 19.844], [7.775, 5.69, 22.036], [9.526, 7.098, 21.553], [6.023, 8.356, 23.135], [2.524, 9.827, 21.748], [1.162, 4.108, 12.808], [6.79, 4.304, 15.408], [10.006, 4.037, 15.235], [1.076, 4.343, 14.658], [9.449, 6.494, 17.391], [8.36, 9.328, 16.119], [9.571, 7.163, 14.506], [5.616, 6.053, 17.772], [4.266, 8.429, 19.729], [6.965, 2.649, 14.88], [2.131, 3.018, 15.202], [7.148, 6.944, 15.796], [4.22, 4.767, 15.994], [8.886, 7.578, 16.017], [5.41, 6.129, 15.563], [5.297, 1.935, 14.983]]}, "structure_after_r2SCAN": {"cell_angstrom": [10.5, 10.5, 29.0], "elements": "Si O Si O O O O O O Si O O O O Si Si O Si O Si O O O O Si O Si Si O O Si O O Si Si Si O O O Si O Si O O O Si Si Si Si O O O O O O O O O O O Si Si O O Si O O Si O O O O Hf O O O O O O O O O O O Hf Hf Hf O Hf O O O O O Hf Hf O O Hf O Hf O O O Hf O O O O Hf Hf O O Hf O O O O Hf Hf O O Hf Hf O O Hf O O Hf O O O Hf Hf O O O Hf O Hf O Hf O O O O W O O O O O W O O O W W O", "tags": "1110101011001010111000011000011000001001101011011110011011100010000111001111212221121112122211122121222212112221222121112112111221111221122122221111111111111111", "positions_angstrom": [[5.101, 9.6, 11.706], [10.443, 0.804, 10.392], [2.37, 8.712, 11.644], [9.895, 1.526, 6.363], [5.781, 3.101, 12.461], [2.95, 8.216, 5.641], [3.784, 8.946, 12.445], [3.954, 6.67, 9.066], [8.1, 2.77, 13.214], [0.079, 0.34, 11.949], [7.539, 0.433, 5.594], [5.524, 9.154, 5.566], [1.601, 7.29, 11.846], [8.316, 4.594, 8.006], [7.928, 9.39, 11.679], [4.426, 3.384, 8.889], [3.248, 2.286, 12.7], [7.237, 4.524, 9.206], [1.739, 2.593, 10.642], [0.412, 2.685, 6.906], [1.203, 8.597, 7.552], [1.874, 0.763, 8.53], [1.94, 2.366, 6.49], [7.398, 5.976, 9.931], [8.233, 6.247, 11.309], [10.326, 4.081, 6.341], [7.068, 9.426, 6.036], [8.041, 10.284, 8.636], [0.317, 2.795, 8.535], [5.273, 8.746, 10.314], [1.728, 2.654, 12.254], [9.375, 7.399, 7.586], [2.1, 6.208, 7.135], [9.219, 7.242, 5.969], [4.06, 9.236, 6.295], [2.875, 1.327, 7.34], [0.564, 1.651, 12.799], [3.12, 4.274, 8.56], [8.546, 5.795, 5.644], [7.275, 3.626, 12.064], [6.522, 9.572, 12.48], [1.636, 7.568, 6.362], [8.153, 7.802, 11.67], [5.764, 4.244, 8.535], [7.514, 3.435, 10.443], [4.59, 2.231, 11.792], [8.265, 1.59, 6.471], [4.093, 8.278, 9.301], [0.584, 6.755, 10.682], [4.403, 3.012, 10.42], [7.739, 10.049, 10.194], [0.289, 7.352, 5.436], [3.415, 0.221, 6.296], [9.826, 5.897, 11.201], [2.746, 8.815, 10.056], [9.588, 9.929, 8.3], [7.615, 5.181, 12.365], [4.853, 0.68, 11.446], [9.176, 10.167, 12.383], [7.849, 1.303, 8.05], [10.303, 8.498, 8.35], [2.657, 5.803, 8.61], [1.438, 5.875, 9.653], [7.112, 9.356, 7.668], [8.732, 4.411, 6.462], [4.313, 8.902, 7.847], [8.168, 8.371, 5.435], [0.965, 1.708, 9.523], [1.338, 9.848, 12.094], [10.485, 8.058, 9.893], [4.19, 2.051, 7.986], [7.878, 3.098, 5.97], [4.593, 4.93, 18.388], [0.912, 8.652, 16.583], [1.279, 6.153, 20.002], [1.215, 8.588, 19.729], [1.242, 4.454, 23.64], [4.691, 3.478, 19.894], [4.743, 4.454, 23.64], [1.243, 9.703, 23.641], [9.995, 2.045, 21.631], [4.748, 0.87, 19.982], [2.101, 6.171, 15.127], [8.243, 9.702, 23.64], [4.245, 2.708, 16.494], [2.717, 7.672, 16.436], [4.897, 10.133, 18.467], [4.744, 9.702, 23.64], [2.945, 7.575, 19.623], [6.494, 10.02, 21.821], [6.492, 2.047, 21.631], [9.994, 10.019, 21.82], [6.779, 9.015, 18.376], [3.034, 9.132, 17.93], [10.119, 7.178, 19.482], [2.992, 8.552, 23.211], [4.74, 7.262, 23.578], [8.316, 1.882, 16.103], [9.994, 3.303, 23.213], [3.054, 6.46, 17.904], [4.744, 5.888, 22.11], [8.245, 4.453, 23.641], [8.246, 7.261, 23.581], [4.745, 2.013, 23.587], [8.245, 10.476, 17.934], [2.993, 4.772, 21.822], [4.686, 6.16, 20.018], [3.627, 1.186, 17.617], [9.994, 4.767, 21.818], [6.494, 3.302, 23.214], [9.994, 8.552, 23.212], [8.22, 3.371, 19.346], [1.243, 7.261, 23.584], [4.745, 0.64, 22.115], [2.988, 7.298, 21.627], [4.69, 7.781, 15.927], [1.244, 2.012, 23.586], [3.089, 3.678, 17.845], [6.429, 7.371, 19.477], [0.933, 9.949, 18.319], [2.995, 2.05, 21.632], [8.239, 6.527, 19.946], [9.894, 2.345, 19.552], [2.993, 3.304, 23.215], [5.754, 3.338, 17.678], [1.522, 0.738, 19.831], [2.882, 2.37, 19.489], [6.495, 4.77, 21.822], [6.494, 7.296, 21.629], [6.476, 2.389, 19.448], [9.573, 9.047, 18.697], [1.118, 3.273, 19.59], [10.094, 1.01, 17.994], [8.245, 0.638, 22.113], [1.243, 5.889, 22.111], [5.792, 6.346, 13.973], [6.437, 0.937, 17.932], [8.244, 2.011, 23.583], [1.245, 0.64, 22.114], [8.215, 0.845, 19.91], [8.246, 5.887, 22.111], [9.997, 7.295, 21.629], [6.493, 8.553, 23.21], [2.995, 10.024, 21.823], [1.407, 4.145, 12.857], [7.248, 4.482, 15.475], [10.471, 4.235, 15.378], [1.498, 4.53, 14.695], [9.922, 6.648, 17.469], [8.813, 9.512, 16.168], [10.021, 7.33, 14.583], [6.088, 6.253, 17.857], [4.717, 8.628, 19.792], [7.373, 2.81, 14.99], [2.584, 3.242, 15.25], [7.63, 7.127, 15.9], [4.697, 4.98, 16.086], [9.391, 7.775, 16.113], [5.886, 6.355, 15.675], [5.709, 2.125, 15.069]]}, "run_times": ["melt and quench of 2 cells with the learned potential PET-MAD, 64 runs (160 atoms): 2,167 to 4,503 s each on 4 vCPUs (AMD EPYC, Intel Xeon).", "r²SCAN relaxation, 128 runs (160 atoms): 120 to 863 s each on 16 vCPUs (AMD EPYC, Intel Xeon).", "HSE06 single point, 4 runs (160 atoms): 440 to 1,287 s each on 16 vCPUs (AMD EPYC, Intel Xeon)."]}